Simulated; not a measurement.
{"formula": "Al(OH)2Br·2H2O", "space_group": "C2/c", "property": "band gap", "method": {"name": "HSE06, without phonons or spin–orbit coupling, but for the values that name the coupling", "program": "dft"}, "notes": ["The change that spin–orbit coupling makes to the gap is from HSE06 made self-consistent with it."], "values": {"band_gap_eV": 6.3, "gap_type": "direct", "valence_top_at": "Γ", "conduction_bottom_at": "Γ", "least_direct_gap_eV": 6.3, "band_gap_with_spin_orbit_eV": 6.18, "least_direct_gap_with_spin_orbit_eV": 6.18}, "structure": {"cell": {"a": 9.068, "b": 13.168, "c": 5.142, "beta": 122.93}, "sites": [["Al", "4e", 0, 0.0502, 0.25], ["O", "8f", 0.1312, 0.0403, 0.6764], ["O", "8f", 0.1448, 0.1639, 0.2708], ["H", "8f", 0.0902, 0.2162, 0.1094], ["H", "8f", 0.2386, 0.0741, 0.8271], ["H", "8f", 0.2576, 0.1493, 0.2962], ["Br", "4e", 0, 0.6553, 0.25]], "relaxed_in": "r²SCAN+rVV10", "starting_structure": "a measured one from the Crystallography Open Database"}, "ground_state": {"method": "r²SCAN+rVV10", "program": "dft", "energy_above_hull_meV_per_atom": 3, "band_gap_eV": 5.44, "magnetic_order": "none"}, "notes_on_the_results": {"on_the_method": {"known_error": "In our tests on 19 crystals other than halides to which it gave over 6 eV, HSE06 missed the measured gap, mostly an edge of absorption, by 0.65 eV on average, and was usually too narrow."}}, "run_times": {"this_property": ["HSE06 single point with band energies (24 atoms, 24 k-points, bands at 6 k-points): 16 s on 16 vCPUs (AMD EPYC).", "r²SCAN+SOC single point with band energies (24 atoms, 24 k-points, with a search for the band edges over many further k-points): 13 s on 16 vCPUs (AMD EPYC).", "HSE06+SOC single point (24 atoms, 24 k-points): 43 s on 16 vCPUs (AMD EPYC).", "r²SCAN single point (24 atoms, 45 k-points): 7 s on 4 vCPUs (AMD EPYC).", "r²SCAN single point (24 atoms, 160 k-points): 6 s on 16 vCPUs (AMD EPYC).", "r²SCAN single point with band energies (24 atoms, 45 k-points, bands at 94 k-points): 7 s on 16 vCPUs (AMD EPYC).", "r²SCAN single point with band energies, 2 runs (24 atoms, 45 k-points): 9 s (bands at 15 k-points) and 9 s (bands at 17 k-points) on 4 vCPUs (AMD EPYC).", "Together these used 24 vCPU-minutes."]}}